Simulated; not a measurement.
{"molecule": "ZnH(OiPr)", "what": "The cross section and rate for the ionisation of hydrido(isopropoxo)zinc by electrons, with its polarisability, in the gas", "formula": "C3H8OZn", "ligands": {"OiPr": "isopropoxo"}, "about": "Each species is calculated as one molecule in vacuum, in its lowest form found. Molecules are chosen to fill series, and some have never been made.", "series": ["The ions of MH(OiPr), in the gas", "The ions of Zn(OiPr)X, in the gas", "The ions of ZnHX, in the gas", "The ions of ZnH₂₋ₙ(OiPr)ₙ, in the gas"], "method": {"structure": "The lowest form found of the neutral, a singlet, from starts that the learned potential OrbMol-v2 proposed. It was relaxed in ωB97X-D3(BJ), in PySCF.", "cross_section": "The binary-encounter-Bethe (BEB) model of Kim and Rudd (Phys. Rev. A 50, 3954), a formula with no fitted constant, on the binding and kinetic energies of Hartree–Fock orbitals from PySCF 2.15.1. Those are in def2-TZVP. The level with the largest share (98%) of the orbital that ωB97X-D3(BJ)'s ion lacks is moved to ωB97M-V's vertical ionisation energy, as is any that lies above that, and the others keep Hartree–Fock's energies, which are often too deep. The rates depend strongly on those levels, so they're rougher than the peak. It's the total over all the ions that a collision gives, but leaves out excitation followed by autoionisation. Orbitals of like energies are listed together. Atoms beyond Ne have that basis uncontracted, and SBKJC core potentials, after Huo and Kim (Chem. Phys. Lett. 319, 576). Ionisation from those cores is left out.", "on_G₀W₀'s_levels": "The same sum, on ωB97X-D3(BJ)'s orbitals in that basis, with their binding energies from PySCF's G₀W₀ (density-fitted, by analytic continuation), and with no level moved. Each estimates a band of the photoelectron spectrum, without spin–orbit coupling, though beyond about 20 eV a real band often breaks up into satellites. Levels that DFT puts deeper than 40 eV only keep DFT's energies, and are marked so. A level's make-up is Löwdin's, in the free atoms' orbitals.", "dipole_and_polarisability": "ωB97M-V without its VV10 term, in PySCF, with all electrons in x2c-TZVPPall and diffuse functions. The polarisability is the electronic part alone, from the dipole in small static fields."}, "checks_against_measurements": ["On 13 measured peak cross sections of main-group molecules (etchants, CO2 and halides of Si, Ga, Ge and Sn), BEB on Hartree–Fock's levels is off by a mean of 1.54 Å² (20.6%), and it misses the limits that were set beforehand (20% in values, 50% in their differences, and 85% of those with the right sign). Its mean signed error is -9.8%, and its largest is 3.71 Å². Its differences between related molecules are 38% off, and 10 of the 11 that are clearly not zero have the right sign. On those 13, BEB on G₀W₀'s levels is off by 22.7%, and misses the limits too. On 7 more (alcohols, oxides of nitrogen and C2H2), which are too few to judge, the two are off by 12.5% and 20.6%, or 16.1% and 19.5% with a rough value for SiMe4.", "The rates, and the cross sections away from the peak, aren't checked.", "On 240 measured photoelectron bands up to 20 eV, of 50 small closed-shell molecules with no metal (matched in order), G₀W₀ is off by a mean of 0.24 eV (1.6%) and at most 1.0 eV, which passes the limit of 3% that was set beforehand. On 58 measured first bands of closed shells, many with heavy atoms, G₀W₀ is off by a mean of 0.15 eV (1.3%) and at most 0.5 eV, which passes the limit of 3% that was set beforehand. Radicals' aren't checked.", "On 16 measured polarisabilities (of hydrides, halides, three metallocenes and OsO4), ωB97M-V is off by a mean of 0.31 Å³ (3.6%), which passes the limit of 6% that was set beforehand, as do its trends. It had no case like this one, so this counts as unchecked."], "vertical_ionisation_energy_eV": {"ωB97M-V": 9.43, "PBE0-D3(BJ)": 9.28, "r²SCAN-D4": 9.22, "B2GP-PLYP-D3(BJ)": 9.54, "CCSD(T)": 9.57}, "Hartree–Fock_orbitals_[binding_eV,kinetic_eV,electrons]": [[11.0, 58.0, 2, "moved to the ionisation energy"], [11.1, 48.0, 2], [12.3, 26.4, 2], [13.6, 36.0, 4], [14.4, 47.1, 2], [14.6, 27.0, 2], [15.9, 35.4, 2], [16.2, 42.6, 2], [17.2, 33.4, 2], [20.6, 118.7, 2], [21.9, 299.2, 8], [22.3, 192.3, 2], [25.3, 35.2, 2], [27.8, 42.5, 2], [35.1, 68.6, 2], [106.4, 151.2, 6], [158.7, 79.2, 2], [305.6, 436.0, 6], [557.9, 794.5, 2]], "BEB_cross_section_Å²": {"10 eV": 0.0562, "12 eV": 0.339, "15 eV": 1.34, "20 eV": 3.9, "30 eV": 7.84, "50 eV": 11.4, "70 eV": 12.4, "100 eV": 12.4, "200 eV": 10.3, "500 eV": 6.46, "1000 eV": 4.05}, "its_peak": {"eV": 82, "Å²": 12.5}, "BEB_rate_coefficient_for_Maxwellian_electrons_m³_per_s": {"kT = 2 eV": {"value": 2.3e-16, "with_the_methods'_highest_and_lowest_ionisation_energies": [2.2e-16, 2.4e-16]}, "kT = 3 eV": {"value": 2e-15, "with_the_methods'_highest_and_lowest_ionisation_energies": [1.9e-15, 2.1e-15]}, "kT = 5 eV": {"value": 1.4e-14, "with_the_methods'_highest_and_lowest_ionisation_energies": [1.4e-14, 1.4e-14]}, "kT = 10 eV": {"value": 7.8e-14, "with_the_methods'_highest_and_lowest_ionisation_energies": [7.8e-14, 7.9e-14]}}, "on_G₀W₀'s_levels": {"G₀W₀_levels_[binding_eV,kinetic_eV,electrons,make-up]": [[9.7, 64.0, 2, "73% O 2p"], [10.1, 54.6, 2, "59% O 2p, 21% H 1s"], [12.0, 33.5, 2, "55% H 1s, 24% Zn 4s"], [12.7, 35.1, 4, "51% C 2p, 34% H 1s"], [13.5, 59.8, 2, "36% C 2p, 27% O 2p"], [13.9, 28.2, 2, "58% C 2p, 38% H 1s"], [14.7, 38.7, 2, "64% C 2p, 20% H 1s"], [15.1, 68.5, 2, "44% C 2p"], [15.9, 53.4, 2, "57% C 2p, 21% H 1s"], [17.4, 201.5, 2, "63% Zn 3d"], [17.5, 293.4, 8, "96% Zn 3d"], [19.4, 68.5, 2, "22% H 1s, 22% C 2s"], [22.5, 35.9, 2, "48% C 2s, 33% H 1s"], [24.3, 43.6, 2, "50% C 2s, 22% H 1s"], [29.7, 68.1, 2, "62% O 2s"], [90.8, 150.5, 6, "100% Zn 3p", "DFT's"], [138.0, 78.8, 2, "99% Zn 3s", "DFT's"], [279.7, 435.5, 6, "99% C 1s", "DFT's"], [521.9, 793.9, 2, "100% O 1s", "DFT's"]], "BEB_cross_section_Å²": {"10 eV": 0.023, "12 eV": 0.383, "15 eV": 1.64, "20 eV": 4.48, "30 eV": 8.74, "50 eV": 12.5, "70 eV": 13.6, "100 eV": 13.6, "200 eV": 11.4, "500 eV": 7.18, "1000 eV": 4.52}, "its_peak": {"eV": 83, "Å²": 13.7}, "BEB_rate_coefficient_for_Maxwellian_electrons_m³_per_s": {"kT = 2 eV": 2.6e-16, "kT = 3 eV": 2.3e-15, "kT = 5 eV": 1.6e-14, "kT = 10 eV": 8.7e-14}, "agreement": "Its first level, at 9.73 eV, is 3% above ωB97M-V's vertical ionisation energy. Its peak is 9% above that on Hartree–Fock's levels, and its rate at kT = 3 eV is 16% above theirs."}, "in_ωB97M-V": {"dipole_moment_D": 1.02, "mean_polarisability_Å³": 10.1}, "atoms_in_ωB97X-D3(BJ)_Å": "Zn 0.000 0.000 0.000; H 1.033 0.119 1.104; C -0.248 -1.225 -3.093; C -1.468 -1.046 -2.190; C -1.852 -2.351 -1.493; O -1.261 -0.011 -1.253; H -0.431 -1.972 -3.882; H 0.018 -0.270 -3.570; H 0.620 -1.570 -2.499; H -2.320 -0.733 -2.824; H -2.721 -2.193 -0.838; H -2.099 -3.143 -2.218; H -1.011 -2.714 -0.872", "run_times": ["ωB97X-D3(BJ) relaxations of a neutral species, with its vibrations, and its single points in four functionals and with spin–orbit coupling, and its ions at that structure, its Hartree–Fock orbitals and its dipole in small fields, in PySCF (13 atoms): 467 s on 4 vCPUs (AMD EPYC).", "ωB97X-D3(BJ) single points of a neutral and its cation, with the neutral's Hartree–Fock orbitals and G0W0 levels, in PySCF (13 atoms): 47 s on 4 vCPUs (AMD EPYC)."]}